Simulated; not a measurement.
{"formula": "Ir2VIn", "space_group": "P4/mmm", "property": "Mössbauer parameters", "of": {"nucleus": "193Ir"}, "method": {"name": "r²SCAN", "program": "dft", "known_error": "These runs use the DFT code's usual PAW data, as the ground state did."}, "notes": ["The hyperfine field rests on the calculated magnetic order, leaves out its orbital and dipolar parts, which can be as large, and isn't given as a value. It has hardly been tested at this nucleus, and may be several times off.", "Spin–orbit coupling is left out, which can move the gradients at and beside Ir and In. In our tests it moved some heavy elements' by next to nothing, and Bi's in Bi₂Se₃ by over half.", "The gradients are those of the magnetic state, whose order, uneven filling of the orbitals or slight distortion can give a site a gradient or an asymmetry that the structure's symmetry forbids.", "A range runs over a site's atoms, which the magnetic state makes differ.", "The remaining notes are on the crystal's structure and ground state.", "r²SCAN can give a metal moments that are too large, or that the real one lacks, and can choose the wrong order."], "caution": "The crystal's structure or ground state is in some doubt; see the notes after the results.", "values": {"sites": {"Ir": {"isomer_shift_mm_per_s": {"from": 0.27, "to": 0.44}, "quadrupole_splitting_mm_per_s": {"from": 1.61, "to": 1.95}, "Vzz_1e21_V_per_m2": {"from": 10.4, "to": 12.5}, "asymmetry": {"from": 0.16, "to": 0.22}, "Vzz_axis": "along c", "contact_hyperfine_field_T": null}}}, "structure": {"cell": {"a": 2.886, "c": 7.33}, "sites": [["Ir", "2g", 0, 0, 0.2225], ["V", "1c", 0.5, 0.5, 0], ["In", "1d", 0.5, 0.5, 0.5]], "relaxed_in": "r²SCAN", "starting_structure": "a guess, made by putting other elements into a known structure and scaling its cell"}, "ground_state": {"method": "r²SCAN", "program": "dft", "energy_above_hull_meV_per_atom": 71, "magnetic_order": "antiferromagnetic", "kind_of_order_is_decided_in_this_method": false}, "notes_on_the_results": {"notes": ["The parameters are for atoms at rest. Velocities are for the γ ray of 73 keV. The splitting has the sign of eQVzz, for the ground level's tabulated quadrupole moment Q of +751 mb (Stone, IAEA, INDC(NDS)-0833, 2021).", "At Ir the calculation gives a contact hyperfine field of size 0.0 to 27.4 T.", "By Löwdin's projections in the DFT code, Ir's d orbitals hold 8.06 electrons, and dxy + dx²−y² − (dxz + dyz)/2 − dz² is −0.11, with z along the axis of Vzz. These counts move charge from anions to cations, so they compare only between sites with like neighbours, and to about 0.03 electron. A positive imbalance makes Vzz more positive, but uneven p orbitals, which aren't counted, often outweigh it.", "The isomer shift is against Ir metal, from the density at the nucleus by a straight line that is fitted to the measured shifts of 7 sites. So few sites make the known error itself unsure, and five of them are complex ions, which we calculated in salts of our own choice.", "The remaining notes are on the crystal's structure and ground state.", "The magnetic order is undecided, since the lowest states are too close to rank with confidence.", "In its magnetic order, a distortion strains the crystal by up to 0.3% and shifts atoms by up to 0.06 Å, which is averaged out in the structure that is given."]}, "run_times": {"this_property": ["r²SCAN single point with electric field gradients (16 atoms, 768 k-points, spin-polarised): 1.9 min on 16 vCPUs (Intel Xeon).", "r²SCAN single point with electric field gradients on a coarser k-mesh as a check (16 atoms, 432 k-points, spin-polarised): 48 s on 16 vCPUs (Intel Xeon).", "r²SCAN single point (16 atoms, 864 k-points, spin-polarised): 81 s on 16 vCPUs (AMD EPYC).", "Together these used 65 vCPU-minutes."]}}